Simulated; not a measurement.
{"material": "PtBi on ZnO(10-10)", "family": "contacts to zinc oxide and gallium oxide", "design": {"semiconductor": "ZnO", "face": "(10-10)", "contact": "PtBi"}, "name": "PtBi on ZnO(10-10)", "semiconductor": "ZnO", "semiconductor_face": "(10-10)", "contact": "PtBi", "contact_structure": "relaxed from COD 9008911", "contact_space_group": "P6_3/mmc", "spin": "none, so any magnetic order is left out", "terminating_element": null, "segregated_element": null, "method": "Periodic cells of alternating semiconductor and contact, each with two interfaces and its own orientation of the contact, which takes the strain. The learned potential PET-MAD chose each cell's endings and arrangement. Our DFT code then relaxed all but the semiconductor's middle in r²SCAN (PAW, 480 eV). A barrier joins r²SCAN's Fermi level to the bulk's HSE06 band edges through the electrostatic potential in that middle, with spin–orbit coupling in the valence edge. It and the interface energy are means of the cell's two interfaces. The interface energy is against the bulk semiconductor and the strained contact, whose strain energy is the learned potential's, at the chemical potentials given, which are in the middle of any range that is left free, and against the pure element for any added atoms. That with no reservoir has each cell at the potentials that favour it least, of those that the two crystals allow. A relaxation has settled once its forces are under 0.12 eV/Å and the next step promises under 0.03 eV, or once they are under 0.35 eV/Å and two steps have gained under 0.03 eV.", "check_against_measurements": {"summary": "This method failed its comparison with measurements on such contacts. Against published electron barriers of 28 contacts on ZnO and β-Ga₂O₃, it was 0.57 eV off (root mean square), and 0.28 eV too low on average. The difference between two contacts was 0.75 eV off, which is worse than the 0.25 eV of predicting none, as it makes barriers vary with the metal far more than measured ones do. Compounds and interface energies are unchecked. That comparison came before the search was made to favour stoichiometric faces, and a rerun of most of its cases was still worse than predicting none. The calculated gaps of ZnO and β-Ga₂O₃ are only 2.50 and 4.19 eV, against a measured 3.35 (as quoted in Allen's thesis, University of Canterbury, 2008) and 4.88 (as quoted by Mock et al., Physical Review B 96, 245205, 2017), so hole barriers are probably too low. So these values are this method's, and aren't known to be a real contact's.", "properties": {}}, "notes": ["with one cell, the barrier is that of the arrangement found, and another search could give a different one", "every interface is clean and at 0 K; the search lets the outer 3 to 4 Å of each crystal mix, which for a reactive metal can take up most or all of the contact, as that may be only 11 Å thick", "the search is short and can miss the lowest arrangement, and the barriers have no image lowering or band bending", "the k-mesh is shifted to leave out the zone's centre, so states at a band's very edge aren't sampled; a negative barrier means that the Fermi level lies in the band, and its size is rough", "VASP supplied the band edges' small steps from the k-mesh to the true extrema, and the spin–orbit shift", "in choosing the cells, any more or less O than a stoichiometric face has was priced at whichever end of the semiconductor's range of chemical potentials favours it least"], "caution": "Some of these results are doubtful; see the notes after them.", "electron_barrier_eV": 0.05, "hole_barrier_eV": 2.44, "hse06_band_gap_eV": 2.5, "interface_energy_J_per_m2": 1.23, "interface_energy_with_no_reservoir_J_per_m2": 1.43, "values_are": "means over the cells", "cells_without_a_result": 0, "barrier_standard_error_eV": 0.27, "barrier_standard_error_is": "from the 0.27 eV by which such a contact's cells usually scatter", "chemical_potentials_against_the_elements_eV": {"Zn": -1.64, "O": -1.64, "Pt": -0.28, "Bi": -0.28}, "cells": [{"contact_face": "(10-10)", "contact_strains_percent": [-1.4, -5.8], "area_angstrom2": 67.7, "formula": "Bi24O64Pt18Zn64", "electron_barrier_eV": 0.05, "hole_barrier_eV": 2.44, "interface_energy_J_per_m2": 1.23, "k_mesh": [6, 2, 1], "largest_force_eV_per_angstrom": 0.077, "relaxation_settled": true, "thickest_mixed_layer_angstrom": 0.0, "contact_atoms": 42, "contact_atoms_over_3.6_angstrom_from_the_semiconductors": 32, "structure_from_the_learned_potential": {"lattice_angstrom": [[0.0, 5.226, 0.0], [-12.955, 0.0, 0.0], [4.712, -0.002, 37.665]], "species": ["Pt", "Pt", "Pt", "Pt", "Pt", "Pt", "Bi", "Bi", "Bi", "Bi", "Bi", "Bi", "O", "O", "O", "O", "Zn", "Zn", "Zn", "Zn", "Zn", "O", "Zn", "Zn", "O", "O", "Zn", "O", "O", "Zn", "O", "O", "O", "Zn", "Zn", "Zn", "O", "O", "O", "O", "Zn", "Zn", "Zn", "Zn", "Zn", "O", "Zn", "O", "Zn", "O", "Zn", "O", "Zn", "O", "Zn", "O", "Zn", "O", "Zn", "O", "Zn", "O", "Zn", "O", "Zn", "O", "Zn", "O", "Zn", "O", "Zn", "O", "Zn", "O", "Zn", "O", "Zn", "O", "Zn", "O", "Zn", "O", "Zn", "O", "Zn", "O", "Zn", "O", "Zn", "O", "Zn", "O", "Zn", "O", "Zn", "O", "Zn", "O", "Zn", "O", "Zn", "O", "Zn", "O", "Zn", "O", "Zn", "O", "Zn", "Zn", "Zn", "Zn", "O", "O", "O", "O", "Zn", "Zn", "Zn", "Zn", "O", "O", "O", "O", "O", "O", "O", "O", "Zn", "Zn", "Zn", "Zn", "Zn", "Zn", "Zn", "Zn", "O", "O", "O", "O", "Bi", "Bi", "Bi", "Bi", "Bi", "Bi", "Pt", "Pt", "Pt", "Pt", "Pt", "Pt", "Bi", "Bi", "Bi", "Bi", "Bi", "Bi", "Pt", "Pt", "Pt", "Pt", "Pt", "Pt", "Bi", "Bi", "Bi", "Bi", "Bi", "Bi"], "cartesian_positions_angstrom": [[-0.376, 0.307, -14.979], [-8.984, 2.971, -14.918], [-9.096, 0.345, -14.927], [-4.686, 2.971, -14.882], [-4.651, 0.344, -14.896], [-0.421, 2.954, -14.808], [-6.874, 4.327, -13.544], [-2.516, 4.347, -13.401], [-11.19, 4.303, -13.421], [-8.606, 1.701, -12.451], [-0.275, 1.516, -12.458], [-5.168, 1.731, -12.414], [-4.869, 3.199, -10.274], [-1.606, 3.224, -10.264], [-8.104, 3.199, -10.215], [-11.34, 3.22, -10.22], [-1.622, 5.116, -10.195], [-4.853, 5.095, -10.155], [-11.353, 5.095, -10.078], [-8.11, 5.081, -10.062], [-3.209, 2.597, -9.397], [-3.239, 0.607, -9.368], [-6.483, 2.589, -9.335], [-12.96, 2.617, -9.346], [-6.475, 0.598, -9.332], [-0.019, 0.62, -9.322], [-9.75, 2.602, -9.336], [-9.73, 0.612, -9.313], [-3.243, 3.227, -7.504], [-3.235, 5.202, -7.454], [-6.472, 3.227, -7.466], [-0.006, 3.236, -7.455], [-9.715, 3.231, -7.45], [-0.014, 5.207, -7.421], [-6.47, 5.2, -7.413], [-9.724, 5.201, -7.402], [-4.848, 0.622, -6.542], [-8.093, 0.623, -6.536], [-1.634, 0.628, -6.536], [-11.346, 0.628, -6.531], [-1.633, 2.612, -6.54], [-4.843, 2.606, -6.54], [-8.094, 2.606, -6.529], [-11.344, 2.611, -6.528], [-4.856, 0.001, -4.655], [-4.857, 3.247, -4.681], [-1.621, 0.002, -4.655], [-1.621, 3.248, -4.678], [-11.337, 0.001, -4.649], [-11.335, 3.25, -4.669], [-8.097, 0.0, -4.649], [-8.095, 3.248, -4.672], [-6.478, 2.62, -3.74], [-6.478, 0.64, -3.74], [-3.239, 2.62, -3.74], [-3.239, 0.64, -3.74], [0.0, 2.62, -3.74], [0.0, 0.64, -3.74], [-9.716, 2.62, -3.74], [-9.716, 0.64, -3.74], [-3.239, 0.008, -1.87], [-3.239, 3.253, -1.87], [0.0, 0.008, -1.87], [0.0, 3.253, -1.87], [-9.716, 0.008, -1.87], [-9.716, 3.253, -1.87], [-6.478, 0.008, -1.87], [-6.478, 3.253, -1.87], [-4.858, 2.62, -0.935], [-4.858, 0.64, -0.935], [-1.619, 2.62, -0.935], [-1.619, 0.64, -0.935], [-11.336, 2.62, -0.935], [-11.336, 0.64, -0.935], [-8.097, 2.62, -0.935], [-8.097, 0.64, -0.935], [-1.619, 0.008, 0.935], [-1.619, 3.253, 0.935], [-11.336, 0.008, 0.935], [-11.336, 3.253, 0.935], [-8.097, 0.008, 0.935], [-8.097, 3.253, 0.935], [-4.858, 0.008, 0.935], [-4.858, 3.253, 0.935], [-3.239, 2.62, 1.87], [-3.239, 0.64, 1.87], [0.0, 2.62, 1.87], [0.0, 0.64, 1.87], [-9.716, 2.62, 1.87], [-9.716, 0.64, 1.87], [-6.478, 2.62, 1.87], [-6.478, 0.64, 1.87], [0.0, 0.008, 3.74], [0.0, 3.253, 3.74], [-9.716, 0.008, 3.74], [-9.716, 3.253, 3.74], [-6.478, 0.008, 3.74], [-6.478, 3.253, 3.74], [-3.239, 0.008, 3.74], [-3.239, 3.253, 3.74], [-1.619, 2.616, 4.654], [-1.621, 0.638, 4.671], [-11.336, 2.616, 4.654], [-11.334, 0.638, 4.671], [-8.098, 2.616, 4.655], [-8.097, 0.637, 4.674], [-4.857, 2.616, 4.654], [-4.859, 0.637, 4.674], [-11.334, 5.228, 6.534], [-1.62, 5.228, 6.534], [-4.852, 5.223, 6.533], [-8.105, 5.223, 6.534], [-11.332, 3.245, 6.534], [-1.619, 3.245, 6.533], [-4.853, 3.239, 6.54], [-8.101, 3.239, 6.542], [-6.477, 2.592, 7.414], [-3.229, 2.595, 7.431], [-12.953, 2.601, 7.426], [-9.724, 2.595, 7.435], [0.0, 0.629, 7.454], [-3.241, 0.622, 7.471], [-9.715, 0.622, 7.475], [-6.478, 0.619, 7.463], [0.0, 3.244, 9.322], [-3.228, 3.232, 9.34], [-9.729, 3.231, 9.344], [-6.477, 3.219, 9.332], [-0.0, 5.243, 9.35], [-9.754, 5.221, 9.364], [-3.204, 5.222, 9.359], [-6.477, 5.211, 9.331], [-8.108, 2.491, 10.114], [-4.846, 2.49, 10.113], [-1.609, 2.508, 10.152], [-11.346, 2.509, 10.158], [-11.345, 0.623, 10.241], [-1.614, 0.623, 10.237], [-8.097, 0.598, 10.238], [-4.86, 0.599, 10.237], [-8.134, 4.358, 12.418], [-4.766, 4.359, 12.428], [-0.008, 4.07, 12.449], [-10.812, 1.7, 13.401], [-2.136, 1.691, 13.407], [-6.462, 1.732, 13.565], [0.01, 0.325, 14.772], [-8.724, 2.961, 14.884], [-4.215, 2.96, 14.899], [0.006, 2.901, 14.986], [-8.587, 0.361, 14.91], [-4.356, 0.36, 14.933], [-2.128, 4.285, 16.193], [-6.473, 4.196, 16.235], [-10.808, 4.284, 16.183], [-4.297, 1.631, 17.502], [-8.641, 1.623, 17.489], [0.01, 1.635, 17.509], [-6.475, 2.93, 18.844], [-10.797, 2.945, 18.835], [-2.14, 2.939, 18.854], [-6.474, 0.323, 18.81], [-10.782, 0.331, 18.818], [-2.148, 0.321, 18.819], [-4.319, 4.248, 20.156], [-8.631, 4.244, 20.153], [0.022, 4.232, 20.178], [-6.487, 1.673, 21.462], [-10.776, 1.648, 21.469], [-2.139, 1.604, 21.433]]}, "structure_relaxed_in_r2scan": {"lattice_angstrom": [[0.0, 5.226, 0.0], [-12.955, 0.0, 0.0], [4.653, -0.039, 37.665]], "species": ["Pt", "Pt", "Pt", "Pt", "Pt", "Pt", "Bi", "Bi", "Bi", "Bi", "Bi", "Bi", "O", "O", "O", "O", "Zn", "Zn", "Zn", "Zn", "Zn", "O", "Zn", "Zn", "O", "O", "Zn", "O", "O", "Zn", "O", "O", "O", "Zn", "Zn", "Zn", "O", "O", "O", "O", "Zn", "Zn", "Zn", "Zn", "Zn", "O", "Zn", "O", "Zn", "O", "Zn", "O", "Zn", "O", "Zn", "O", "Zn", "O", "Zn", "O", "Zn", "O", "Zn", "O", "Zn", "O", "Zn", "O", "Zn", "O", "Zn", "O", "Zn", "O", "Zn", "O", "Zn", "O", "Zn", "O", "Zn", "O", "Zn", "O", "Zn", "O", "Zn", "O", "Zn", "O", "Zn", "O", "Zn", "O", "Zn", "O", "Zn", "O", "Zn", "O", "Zn", "O", "Zn", "O", "Zn", "O", "Zn", "O", "Zn", "Zn", "Zn", "Zn", "O", "O", "O", "O", "Zn", "Zn", "Zn", "Zn", "O", "O", "O", "O", "O", "O", "O", "O", "Zn", "Zn", "Zn", "Zn", "Zn", "Zn", "Zn", "Zn", "O", "O", "O", "O", "Bi", "Bi", "Bi", "Bi", "Bi", "Bi", "Pt", "Pt", "Pt", "Pt", "Pt", "Pt", "Bi", "Bi", "Bi", "Bi", "Bi", "Bi", "Pt", "Pt", "Pt", "Pt", "Pt", "Pt", "Bi", "Bi", "Bi", "Bi", "Bi", "Bi"], "cartesian_positions_angstrom": [[-0.322, 0.348, -15.033], [-8.926, 3.021, -14.885], [-9.064, 0.394, -14.936], [-4.65, 3.016, -14.947], [-4.555, 0.392, -14.941], [-0.342, 2.996, -14.71], [-6.791, 4.377, -13.567], [-2.475, 4.376, -13.431], [-11.129, 4.375, -13.413], [-8.43, 1.729, -12.424], [-0.306, 1.453, -12.44], [-5.09, 1.749, -12.445], [-4.891, 3.221, -10.272], [-1.618, 3.227, -10.258], [-8.13, 3.214, -10.236], [-11.366, 3.234, -10.235], [-1.636, 5.117, -10.167], [-4.88, 5.123, -10.169], [-11.376, 5.111, -10.076], [-8.131, 5.11, -10.13], [-3.235, 2.606, -9.407], [-3.257, 0.614, -9.359], [-6.503, 2.602, -9.343], [-12.975, 2.629, -9.337], [-6.503, 0.607, -9.328], [-0.034, 0.63, -9.296], [-9.771, 2.61, -9.351], [-9.748, 0.619, -9.318], [-3.254, 3.231, -7.498], [-3.248, 5.205, -7.46], [-6.484, 3.232, -7.465], [-0.012, 3.241, -7.441], [-9.724, 3.235, -7.456], [-0.021, 5.212, -7.411], [-6.484, 5.205, -7.431], [-9.729, 5.207, -7.42], [-4.862, 0.627, -6.54], [-8.104, 0.628, -6.531], [-1.647, 0.633, -6.528], [-11.347, 0.633, -6.524], [-1.645, 2.615, -6.542], [-4.857, 2.609, -6.544], [-8.105, 2.61, -6.534], [-11.346, 2.614, -6.529], [-4.856, 0.002, -4.662], [-4.858, 3.248, -4.676], [-1.621, 0.001, -4.658], [-1.622, 3.248, -4.672], [-11.336, 0.0, -4.653], [-11.335, 3.25, -4.663], [-8.097, 0.001, -4.656], [-8.097, 3.249, -4.669], [-6.478, 2.62, -3.74], [-6.478, 0.64, -3.74], [-3.239, 2.62, -3.74], [-3.239, 0.64, -3.74], [0.0, 2.62, -3.74], [0.0, 0.64, -3.74], [-9.716, 2.62, -3.74], [-9.716, 0.64, -3.74], [-3.239, 0.008, -1.87], [-3.239, 3.253, -1.87], [0.0, 0.008, -1.87], [0.0, 3.253, -1.87], [-9.716, 0.008, -1.87], [-9.716, 3.253, -1.87], [-6.478, 0.008, -1.87], [-6.478, 3.253, -1.87], [-4.858, 2.62, -0.935], [-4.858, 0.64, -0.935], [-1.619, 2.62, -0.935], [-1.619, 0.64, -0.935], [-11.336, 2.62, -0.935], [-11.336, 0.64, -0.935], [-8.097, 2.62, -0.935], [-8.097, 0.64, -0.935], [-1.619, 0.008, 0.935], [-1.619, 3.253, 0.935], [-11.336, 0.008, 0.935], [-11.336, 3.253, 0.935], [-8.097, 0.008, 0.935], [-8.097, 3.253, 0.935], [-4.858, 0.008, 0.935], [-4.858, 3.253, 0.935], [-3.239, 2.62, 1.87], [-3.239, 0.64, 1.87], [0.0, 2.62, 1.87], [0.0, 0.64, 1.87], [-9.716, 2.62, 1.87], [-9.716, 0.64, 1.87], [-6.478, 2.62, 1.87], [-6.478, 0.64, 1.87], [0.0, 0.008, 3.74], [0.0, 3.253, 3.74], [-9.716, 0.008, 3.74], [-9.716, 3.253, 3.74], [-6.478, 0.008, 3.74], [-6.478, 3.253, 3.74], [-3.239, 0.008, 3.74], [-3.239, 3.253, 3.74], [-1.62, 2.614, 4.656], [-1.621, 0.637, 4.667], [-11.335, 2.614, 4.656], [-11.334, 0.637, 4.667], [-8.098, 2.614, 4.66], [-8.097, 0.636, 4.673], [-4.857, 2.614, 4.66], [-4.858, 0.636, 4.673], [-11.326, 5.229, 6.537], [-1.627, 5.229, 6.536], [-4.852, 5.224, 6.541], [-8.1, 5.224, 6.54], [-11.326, 3.247, 6.526], [-1.627, 3.247, 6.526], [-4.855, 3.242, 6.537], [-8.097, 3.241, 6.537], [-6.476, 2.594, 7.431], [-3.235, 2.595, 7.443], [-12.954, 2.602, 7.41], [-9.717, 2.595, 7.442], [0.0, 0.631, 7.439], [-3.241, 0.622, 7.48], [-9.711, 0.622, 7.479], [-6.476, 0.62, 7.468], [0.003, 3.247, 9.292], [-3.227, 3.232, 9.341], [-9.722, 3.231, 9.341], [-6.475, 3.22, 9.329], [0.0, 5.247, 9.334], [-9.745, 5.223, 9.382], [-3.205, 5.224, 9.383], [-6.475, 5.215, 9.346], [-8.101, 2.504, 10.15], [-4.848, 2.502, 10.148], [-1.601, 2.51, 10.13], [-11.347, 2.505, 10.126], [-11.352, 0.621, 10.244], [-1.6, 0.625, 10.248], [-8.095, 0.605, 10.257], [-4.855, 0.604, 10.26], [-8.134, 4.347, 12.438], [-4.799, 4.333, 12.434], [0.033, 4.026, 12.434], [-10.792, 1.727, 13.419], [-2.144, 1.734, 13.409], [-6.472, 1.746, 13.57], [0.012, 0.352, 14.695], [-8.727, 2.979, 14.929], [-4.201, 2.981, 14.938], [0.003, 2.928, 15.027], [-8.594, 0.378, 14.944], [-4.34, 0.382, 14.91], [-2.117, 4.32, 16.182], [-6.462, 4.227, 16.255], [-10.821, 4.305, 16.192], [-4.299, 1.663, 17.481], [-8.633, 1.658, 17.482], [0.011, 1.672, 17.494], [-6.468, 2.921, 18.916], [-10.776, 2.956, 18.873], [-2.149, 2.934, 18.879], [-6.465, 0.319, 18.786], [-10.79, 0.342, 18.783], [-2.144, 0.313, 18.756], [-4.315, 4.273, 20.188], [-8.624, 4.279, 20.166], [0.02, 4.265, 20.178], [-6.494, 1.7, 21.488], [-10.753, 1.68, 21.458], [-2.156, 1.614, 21.414]]}}], "notes_on_the_results": {"notes": ["at electron barriers under 0.37 eV the Fermi level is inside r²SCAN's own conduction band, whose electrons may hold the barrier up", "the search could add or remove atoms at the chemical potentials given, as if from a reservoir, and the interface energy includes what that gained; had the two crystals been their only source, with pure elements left over, the same cells would give 1.43 J/m², or less if those elements reacted in turn"]}, "run_times": ["structure search with the learned potential PET-MAD (170 atoms): 504 s on 16 vCPUs (Intel Xeon).", "r²SCAN relaxation in our DFT code (170 atoms): 426 s on 16 vCPUs (Intel Xeon).", "r²SCAN single point in our DFT code (170 atoms): 1,245 s on 16 vCPUs (Intel Xeon)."]}